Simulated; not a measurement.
{"formula": "K4Cu3MgF12", "space_group": "Cmmm", "property": "relaxed structure and formation energy", "method": {"name": "r²SCAN", "program": "dft", "known_error": "On oxides and halides in our tests, it missed measured formation enthalpies by 0.07 eV per atom and volumes by 1% on average. Its competing phases and elements may have used any of our builds. Put on one zero, their energies agreed within 0.13 meV per atom in nine of ten, but about one magnetic run in fifty ended in another state."}, "notes": ["A learned potential took the relaxation's first steps, and DFT finished it. No distortion of lower symmetry was looked for, except any that an order of spins or orbitals brings, so the crystal may be unstable against one.", "The hull is built from a list of measured and predicted phases of these elements, in the same method. Most of those were relaxed by a learned potential and then loosely by DFT, which in a few left the potential's cell as it was.", "In our tests the cohesive energies of 22 transition metals missed by 0.4 eV per atom on average, and a compound carries its elements' errors in proportion.", "The states at the Fermi level are averaged over about 0.1 eV.", "A label such as Cu1 counts that element's sites, in the structure's order.", "The formation energy is relative to bcc K, fcc Cu, hcp Mg and F₂ molecules.", "The relaxed crystal is itself among the listed phases, one from the Materials Project.", "Without a U, r²SCAN can turn an insulating oxide or halide with moments into a metal.", "r²SCAN can give a metal moments that are too large, or that the real one lacks, and can choose the wrong order."], "caution": "Some of these results are doubtful; see the notes after them.", "structure": {"cell": {"a": 7.99, "b": 16.029, "c": 4.018}, "sites": [["K", "8p", 0.2457, 0.3732, 0], ["Cu", "2c", 0.5, 0, 0.5], ["Cu", "4j", 0, 0.2477, 0.5], ["Mg", "2d", 0, 0, 0.5], ["F", "2a", 0, 0, 0], ["F", "2b", 0.5, 0, 0], ["F", "4f", 0.25, 0.25, 0.5], ["F", "4h", 0.2521, 0, 0.5], ["F", "4i", 0, 0.2471, 0], ["F", "4j", 0, 0.1236, 0.5], ["F", "4j", 0, 0.3693, 0.5]], "relaxed_in": "r²SCAN", "before_relaxation": {"source": "a calculated one from the Materials Project", "space_group": "Cmmm", "cell": {"a": 8.101, "b": 16.281, "c": 4.102}, "sites": [["K", "8p", 0.2479, 0.374, 0], ["Cu", "2c", 0.5, 0, 0.5], ["Cu", "4j", 0, 0.2493, 0.5], ["Mg", "2d", 0, 0, 0.5], ["F", "2a", 0, 0, 0], ["F", "2b", 0.5, 0, 0], ["F", "4f", 0.25, 0.25, 0.5], ["F", "4h", 0.2501, 0, 0.5], ["F", "4i", 0, 0.2494, 0], ["F", "4j", 0, 0.1234, 0.5], ["F", "4j", 0, 0.3724, 0.5]]}}, "values": {"formation_energy_eV_per_atom": -2.666, "energy_above_hull_meV_per_atom": 21, "cohesive_energy_eV_per_atom": 4.03, "band_gap_eV": 0.0, "states_at_fermi_level_per_eV_per_atom": 0.13, "unenhanced_sommerfeld_coefficient_mJ_per_K2_per_mol_of_atoms": 0.31, "density_g_per_cm3": 3.87, "volume_Å3_per_atom": 12.86, "magnetic_order": "ferromagnetic", "kind_of_order_is_decided_in_this_method": true, "net_moment_μB_per_formula_unit": 3.0, "dimensions_of_bonding": 3, "is_polar": false, "nearest_neighbours_Å": {"Cu–F": 1.95, "Mg–F": 1.98, "K–F": 2.8}, "neighbours": {"K": "12 F at 2.80 to 2.87 Å [KF₁₂ cuboctahedron]", "Cu1": "6 F (2 at 1.98, 2 at 2.01 and 2 at 2.10 Å) [CuF₆ octahedron]", "Cu2": "6 F at 1.95 to 2.01 Å [CuF₆ octahedron]", "Mg": "6 F (2 at 1.98 and 4 at 2.01 Å) [MgF₆ octahedron]", "F1": "2 Mg at 2.01 Å (180° apart) and 4 K at 2.87 Å", "F2, F3, F5 and F7": "2 Cu at 1.95 to 2.10 Å (179 to 180° apart) and 4 K at 2.80 to 2.83 Å", "F4 and F6": "1 Cu at 1.98 to 1.99 Å, 1 Mg at 1.98 to 2.01 Å and 4 K at 2.86 Å"}, "shortest_distances_of_other_pairs_Å": {"K–Cu": 3.45, "K–Mg": 3.51, "K–K": 3.93, "Cu–Mg": 3.97, "Cu–Cu": 4.0}, "lowest_mixture_of_other_formulas": [{"formula": "KCuF3", "space_group": "I4/mcm", "share_of_atoms": 0.75, "formation_energy_eV_per_atom": -2.39, "structure_is_from": "the Materials Project"}, {"formula": "KMgF3", "space_group": "Pm-3m", "share_of_atoms": 0.25, "formation_energy_eV_per_atom": -3.577, "structure_is_from": "the Materials Project"}], "energy_above_that_mixture_meV_per_atom": 21}, "notes_on_the_results": {"notes": ["Through its 6 F, Cu1 shares corners with 4 Cu (Cu–F–Cu 180°) and 2 Mg. Through its 6 F, Cu2 shares corners with 5 Cu (Cu–F–Cu 179 to 180°) and 1 Mg. Through its 6 F, Mg shares corners with 4 Cu and 2 Mg (Mg–F–Mg 180°). That count leaves out K.", "Learned potentials relaxed some other structures of this formula and put them higher, and DFT didn't calculate them, so one may still be lower. The nearest is in space group Im-3m, and is estimated to lie about 5 meV per atom higher.", "Its Fermi level lies about 0.9 eV below a gap of about 3.1 eV, with 3 holes between them for every 20 atoms."]}, "run_times": {"relaxation_and_ground_state": ["r²SCAN single point, 6 runs (20 atoms): from 16 s (72 k-points, light settings) to 51 s (72 k-points, spin-polarised, light settings) on 4 vCPUs (Intel Xeon), summing to 2.7 min.", "r²SCAN single point, 16 runs (spin-polarised): from 13 s (40 atoms, 36 k-points, light settings) to 3.3 min (40 atoms, 216 k-points) on 16 vCPUs (Intel Xeon), summing to 9.6 min.", "r²SCAN relaxation, 3 runs (spin-polarised): from 36 s (20 atoms, 168 k-points, 7 steps) to 4.1 min (40 atoms, 216 k-points, 5 steps) on 16 vCPUs (Intel Xeon), summing to 6.1 min.", "r²SCAN single point with band energies, 3 runs (20 atoms, 432 k-points, spin-polarised): from 34 s (bands at 10 k-points) to 64 s (bands at 160 k-points) on 16 vCPUs (Intel Xeon), summing to 2.5 min.", "Together these used 5.0 vCPU-hours."]}}